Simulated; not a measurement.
{"formula": "Mn3B4", "space_group": "Immm", "property": "formation and cohesive energy", "units": {"formation energy": "eV per atom", "cohesive energy": "eV per atom"}, "notes": ["The measured volume is a single paper's, mostly at room temperature, and other papers' can differ from it by 1 or 2%.", "These energies are for 0 K, without zero-point motion, and without spin–orbit coupling unless their method names it.", "The starting structure is a measured one from the Crystallography Open Database, with 7 atoms in the primitive cell.", "Each ground state has the lowest of a few collinear magnetic orders, which needn't be the real crystal's.", "A method without structure_from relaxed the crystal itself. Its time sums all of its runs on this crystal, with any search of magnetic orders. A method with structure_from starts from that ground state, whose runs its time leaves out, and so does one with relaxed_again_from, which then relaxes the crystal by its own method. Runs on elements and free atoms, which many crystals share, are mostly left out too. Machines differ, so like runs' times can differ severalfold. K-points are counted before symmetry."], "calculated": {"learned potentials": [{"method": "MACE-MPA-0 (a learned potential that was trained on PBE), at its own relaxed structure and not DFT's", "program": "UPET 0.3.1; MACE 0.3.16; ASE 3.30", "values": {"formation energy": -0.453}, "vCPU_hours": 0.46, "longest_run": "The learned potentials MACE-MPA-0, PET-MAD, PET-OMat and PET-OMATPES, relaxation in each (20 atoms): 47 s on 4 vCPUs (AMD EPYC)", "time_is_shared_with": ["PET-OMATPES", "PET-OMat"]}, {"method": "PET-OMat (a learned potential that was trained on PBE), at its own relaxed structure and not DFT's", "program": "UPET 0.3.1; MACE 0.3.16; ASE 3.30", "values": {"formation energy": -0.404}, "vCPU_hours": 0.46, "longest_run": "The learned potentials MACE-MPA-0, PET-MAD, PET-OMat and PET-OMATPES, relaxation in each (20 atoms): 47 s on 4 vCPUs (AMD EPYC)", "time_is_shared_with": ["PET-OMATPES", "MACE-MPA-0"]}, {"method": "PET-OMATPES (a learned potential that was trained on r²SCAN), at its own relaxed structure and not DFT's", "program": "UPET 0.3.1; MACE 0.3.16; ASE 3.30", "notes": ["In our tests against r²SCAN, PET-OMATPES's formation energies were typically 0.05 eV too low for each Mn (with a scatter of 0.07)."], "values": {"formation energy": -0.434}, "vCPU_hours": 0.46, "longest_run": "The learned potentials MACE-MPA-0, PET-MAD, PET-OMat and PET-OMATPES, relaxation in each (20 atoms): 47 s on 4 vCPUs (AMD EPYC)", "time_is_shared_with": ["PET-OMat", "MACE-MPA-0"]}], "the local density approximation": [{"method": "LDA", "program": "our DFT code", "notes": ["Its PAW files were made for PBE, and in tests two programs' LDA formation energies typically differed by 0.01 eV per atom, and by 0.02 in oxides."], "values": {"formation energy": -0.402}, "volume_above_measured_percent": -9.4, "magnetic_order": "ferrimagnetic", "vCPU_hours": 1.4, "longest_run": "Our DFT code, LDA relaxation (14 atoms, 378 k-points, spin-polarised, 8 steps): 1.8 min on 16 vCPUs (Intel Xeon)"}], "GGAs": [{"method": "AM05", "program": "VASP 6.6.1", "values": {"formation energy": -0.475}, "volume_above_measured_percent": -7.0, "magnetic_order": "ferrimagnetic", "notes_on_the_results": {"notes": ["Its formation energy is from fcc Mn (space group Fm-3m, not its usual form) and α-rhombohedral B (space group R-3m)."]}}, {"method": "BLYP", "program": "our DFT code", "values": {"formation energy": -0.284}, "volume_above_measured_percent": 0.1, "magnetic_order": "ferrimagnetic", "vCPU_hours": 0.75, "longest_run": "Our DFT code, BLYP single point (14 atoms, 256 k-points, spin-polarised, light settings): 25 s on 16 vCPUs (Intel Xeon)"}, {"method": "PBE", "program": "VASP 6.6.1", "values": {"formation energy": -0.401}, "volume_above_measured_percent": -3.4, "magnetic_order": "ferrimagnetic"}, {"method": "PBE", "program": "our DFT code", "values": {"formation energy": -0.403}, "volume_above_measured_percent": -3.6, "magnetic_order": "ferrimagnetic", "vCPU_hours": 0.56, "longest_run": "Our DFT code, PBE single point (14 atoms, 288 k-points, spin-polarised, light settings): 19 s on 4 vCPUs (AMD EPYC)"}, {"method": "PBEsol", "program": "our DFT code", "values": {"formation energy": -0.428}, "volume_above_measured_percent": -6.5, "magnetic_order": "ferrimagnetic", "vCPU_hours": 0.61, "longest_run": "Our DFT code, PBEsol single point (14 atoms, 288 k-points, spin-polarised, light settings): 20 s on 4 vCPUs (AMD EPYC)"}, {"method": "PBEsol", "program": "VASP 6.6.1", "values": {"formation energy": -0.424}, "volume_above_measured_percent": -6.4, "magnetic_order": "ferrimagnetic"}, {"method": "revPBE", "program": "our DFT code", "values": {"formation energy": -0.404}, "volume_above_measured_percent": -1.8, "magnetic_order": "ferrimagnetic", "vCPU_hours": 0.66, "longest_run": "Our DFT code, revPBE relaxation (14 atoms, 324 k-points, spin-polarised, 7 steps): 35 s on 16 vCPUs (AMD EPYC)"}, {"method": "RPBE", "program": "our DFT code", "values": {"formation energy": -0.403}, "volume_above_measured_percent": -1.2, "magnetic_order": "ferrimagnetic", "vCPU_hours": 0.71, "longest_run": "Our DFT code, RPBE single point (14 atoms, 288 k-points, spin-polarised, light settings): 21 s on 4 vCPUs (AMD EPYC)"}], "GGAs with dispersion forces": [{"method": "BEEF-vdW", "program": "VASP 6.6.1", "values": {"formation energy": -0.417}, "volume_above_measured_percent": -2.5, "magnetic_order": "ferrimagnetic, undecided"}, {"method": "optB86b-vdW", "program": "VASP 6.6.1", "values": {"formation energy": -0.42}, "volume_above_measured_percent": -4.3, "magnetic_order": "ferrimagnetic"}, {"method": "optB88-vdW", "program": "VASP 6.6.1", "values": {"formation energy": -0.376}, "volume_above_measured_percent": -3.1, "magnetic_order": "ferrimagnetic"}, {"method": "PBE+D3", "program": "our DFT code", "values": {"formation energy": -0.466}, "volume_above_measured_percent": -6.0, "magnetic_order": "ferrimagnetic", "vCPU_hours": 0.55, "longest_run": "Our DFT code, PBE+D3 single point (14 atoms, 288 k-points, spin-polarised, light settings): 20 s on 4 vCPUs (AMD EPYC)"}, {"method": "rev-vdW-DF2", "program": "VASP 6.6.1", "values": {"formation energy": -0.416}, "volume_above_measured_percent": -4.5, "magnetic_order": "ferrimagnetic"}, {"method": "revPBE+D3", "program": "our DFT code", "values": {"formation energy": -0.497}, "volume_above_measured_percent": -6.7, "magnetic_order": "ferrimagnetic", "vCPU_hours": 0.67, "longest_run": "Our DFT code, revPBE+D3 relaxation (14 atoms, 405 k-points, spin-polarised, 8 steps): 36 s on 16 vCPUs (AMD EPYC)"}, {"method": "rVV10", "program": "VASP 6.6.1", "values": {"formation energy": -0.36}, "volume_above_measured_percent": -3.1, "magnetic_order": "ferrimagnetic"}, {"method": "vdW-DF-cx", "program": "VASP 6.6.1", "values": {"formation energy": -0.442}, "volume_above_measured_percent": -5.1, "magnetic_order": "ferrimagnetic", "notes_on_the_results": {"notes": ["Its formation energy is from antiferromagnetic fcc Mn (space group Fm-3m, not its usual form) and α-rhombohedral B (space group R-3m)."]}}, {"method": "vdW-DF2", "program": "VASP 6.6.1", "values": {"formation energy": -0.252}, "volume_above_measured_percent": 0.9, "magnetic_order": "ferrimagnetic"}, {"method": "vdW-DF3-opt2", "program": "VASP 6.6.1", "values": {"formation energy": -0.418}, "volume_above_measured_percent": -4.9, "magnetic_order": "ferrimagnetic", "notes_on_the_results": {"notes": ["Its formation energy is from antiferromagnetic fcc Mn (space group Fm-3m, not its usual form) and α-rhombohedral B (space group R-3m)."]}}, {"method": "BEEF-vdW, with its ensemble's spread", "program": "VASP 6.6.1", "relaxed_again_from": "r²SCAN", "magnetic_order_of_its_ground_state": "ferromagnetic", "uncertainty_of_the_calculation": {"formation energy": 0.11}, "values": {"formation energy": -0.417}}], "meta-GGAs": [{"method": "LAK", "program": "VASP 6.6.1", "values": {"formation energy": -0.277}, "volume_above_measured_percent": 3.1, "magnetic_order": "ferromagnetic, undecided"}, {"method": "MS2", "program": "VASP 6.6.1", "notes": ["In our tests on magnetic metals, MS2's runs in VASP on one structure settled in states up to 0.17 eV per atom apart."], "values": {"formation energy": -0.378}, "volume_above_measured_percent": -3.1, "magnetic_order": "ferromagnetic", "notes_on_the_results": {"notes": ["Its formation energy is from antiferromagnetic distorted δ-Mn (space group I4/mmm, not its usual form) and α-rhombohedral B (space group R-3m)."]}}, {"method": "revTPSS", "program": "VASP 6.6.1", "notes": ["In our tests this functional took one or more elements, which it isn't run on, to energies that seem too low by over 0.1 eV per atom. A compound could do the same."], "values": {"formation energy": -0.486}, "volume_above_measured_percent": -5.5, "magnetic_order": "ferrimagnetic"}, {"method": "r²SCAN", "program": "our DFT code", "values": {"formation energy": -0.393, "cohesive energy": 5.31}, "volume_above_measured_percent": -1.4, "magnetic_order": "ferromagnetic", "vCPU_hours": 0.96, "longest_run": "Our DFT code, r²SCAN single point (14 atoms, 780 k-points, spin-polarised): 24 s on 16 vCPUs (AMD EPYC)", "notes_on_the_results": {"notes": ["Its formation energy is from antiferromagnetic δ-Mn (space group Im-3m, lower in r²SCAN than its usual form) and α-rhombohedral B (space group R-3m)."]}}, {"method": "r²SCAN", "program": "VASP 6.6.1", "values": {"formation energy": -0.392, "cohesive energy": 5.3}, "volume_above_measured_percent": -1.1, "magnetic_order": "ferromagnetic", "notes_on_the_results": {"notes": ["Its formation energy is from antiferromagnetic δ-Mn (space group Im-3m, lower in r²SCAN than its usual form) and α-rhombohedral B (space group R-3m)."]}}, {"method": "r²SCAN+D3", "program": "our DFT code", "values": {"formation energy": -0.425}, "volume_above_measured_percent": -2.6, "magnetic_order": "ferromagnetic", "vCPU_hours": 1.1, "longest_run": "Our DFT code, r²SCAN+D3 relaxation (14 atoms, 324 k-points, spin-polarised, 6 steps): 26 s on 16 vCPUs (AMD EPYC)"}, {"method": "r²SCAN+D4", "program": "our DFT code", "values": {"formation energy": -0.434}, "volume_above_measured_percent": -2.5, "magnetic_order": "ferromagnetic", "vCPU_hours": 0.88, "longest_run": "Our DFT code, r²SCAN+D4 single point (14 atoms, 288 k-points, spin-polarised, light settings): 20 s on 4 vCPUs (AMD EPYC)"}, {"method": "r²SCAN+rVV10", "program": "our DFT code", "values": {"formation energy": -0.417, "cohesive energy": 5.5}, "volume_above_measured_percent": -1.9, "magnetic_order": "ferromagnetic", "vCPU_hours": 1.2, "longest_run": "Our DFT code, r²SCAN+rVV10 relaxation (7 atoms, 243 k-points, spin-polarised, 6 steps): 21 s on 16 vCPUs (Intel Xeon)", "notes_on_the_results": {"notes": ["Its formation energy is from antiferromagnetic δ-Mn (space group Im-3m, lower in r²SCAN+rVV10 than its usual form) and α-rhombohedral B (space group R-3m)."]}}, {"method": "SCAN", "program": "VASP 6.6.1", "values": {"formation energy": -0.356}, "volume_above_measured_percent": -2.0, "magnetic_order": "ferromagnetic"}], "hybrid functionals": [{"method": "B3LYP", "program": "our DFT code", "values": {"formation energy": -0.117}, "volume_above_measured_percent": 3.3, "magnetic_order": "ferromagnetic, undecided", "vCPU_hours": 27, "longest_run": "Our DFT code, B3LYP relaxation (14 atoms, 100 k-points, spin-polarised, 9 steps): 41 min on 16 vCPUs (Intel Xeon)"}, {"method": "HSE06", "program": "our DFT code", "values": {"formation energy": -0.114}, "volume_above_measured_percent": 8.8, "magnetic_order": "antiferromagnetic, undecided", "vCPU_hours": 14, "longest_run": "Our DFT code, HSE06 relaxation (14 atoms, 100 k-points, spin-polarised, 15 steps): 22 min on 16 vCPUs (AMD EPYC)"}, {"method": "HSEsol", "program": "our DFT code", "values": {"formation energy": -0.202}, "volume_above_measured_percent": -1.0, "magnetic_order": "ferromagnetic, undecided", "vCPU_hours": 8.1, "longest_run": "Our DFT code, HSEsol relaxation (14 atoms, 100 k-points, spin-polarised, 9 steps): 14 min on 16 vCPUs (AMD EPYC)"}, {"method": "PBE0", "program": "our DFT code", "values": {"formation energy": -0.118}, "volume_above_measured_percent": 6.5, "magnetic_order": "ferrimagnetic, undecided", "vCPU_hours": 25, "longest_run": "Our DFT code, PBE0 relaxation (14 atoms, 100 k-points, spin-polarised, 9 steps): 41 min on 16 vCPUs (Intel Xeon)"}, {"method": "r²SCAN0", "program": "our DFT code", "values": {"formation energy": -0.082}, "volume_above_measured_percent": 18.3, "magnetic_order": "antiferromagnetic, undecided", "vCPU_hours": 29, "longest_run": "Our DFT code, r²SCAN0 relaxation (14 atoms, 100 k-points, spin-polarised, 11 steps): 26 min on 16 vCPUs (AMD EPYC)"}, {"method": "r²SCANh", "program": "our DFT code", "values": {"formation energy": -0.237}, "volume_above_measured_percent": 0.5, "magnetic_order": "ferromagnetic, undecided", "vCPU_hours": 13, "longest_run": "Our DFT code, r²SCANh relaxation (14 atoms, 100 k-points, spin-polarised, 9 steps): 27 min on 16 vCPUs (AMD EPYC)"}], "the RPA": [{"method": "RPA", "program": "VASP 6.6.1", "structure_from": "r²SCAN", "magnetic_order_of_its_ground_state": "ferromagnetic", "qualified_as": {"formation energy": "from α-Mn"}, "uncertainty_of_the_calculation": {"formation energy": 0.04, "cohesive energy": 0.07}, "notes": ["In our two tests on magnetic alloys the RPA was no surer than r²SCAN.", "The RPA's orbitals, r²SCAN's and not PBEsol's, were chosen here partly because they matched measured energies and volumes slightly better, in tests that may have included this crystal."], "values": {"formation energy": -0.35, "cohesive energy": 4.6}}]}, "without_a_value": [{"methods": ["PBE+U in our DFT code"], "why": "Our set-up doesn't run it: PBE+U's Hubbard U and elements' energies were fitted to oxides, and don't hold in an alloy."}, {"methods": ["r²SCAN-L in VASP"], "why": "Our set-up doesn't run it."}, {"methods": ["OFR2 in VASP"], "why": "Our set-up doesn't run it."}, {"methods": ["AFQMC on cohesion, on r²SCAN in our DFT code"], "why": "Our set-up doesn't run it: As it's set up here, AFQMC walks closed shells at one k-point, so it takes only an insulator without moments, and this crystal isn't one."}, {"methods": ["diffusion Monte Carlo on cohesion, on r²SCAN in our DFT code"], "why": "Our set-up doesn't run it: As it's set up here, diffusion Monte Carlo takes only an insulator without moments, and this crystal isn't one."}], "notes_on_the_results": {"notes_on_several_methods": [{"methods": ["BLYP", "PBE", "PBEsol", "revPBE", "RPBE", "BEEF-vdW"], "note": "Its formation energy is from α-Mn (space group I-43m, taken as ferrimagnetic, unlike the real metal) and α-rhombohedral B (space group R-3m)."}, {"methods": ["optB86b-vdW", "optB88-vdW", "PBE+D3", "rev-vdW-DF2", "revPBE+D3", "rVV10", "vdW-DF2", "revTPSS"], "note": "Its formation energy is from antiferromagnetic γ-Mn (space group I4/mmm, not its usual form) and α-rhombohedral B (space group R-3m)."}, {"methods": ["LAK", "r²SCAN+D3", "r²SCAN+D4", "SCAN", "B3LYP", "HSE06", "HSEsol", "PBE0", "r²SCAN0", "r²SCANh"], "note": "Its formation energy is from antiferromagnetic δ-Mn (space group Im-3m, not its usual form) and α-rhombohedral B (space group R-3m)."}]}}